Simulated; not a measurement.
{"material": "Cd(0001) on TaB(111) (CrB structure)", "family": "metal films on borides", "design": {"metal": "Cd(0001)", "substrate": "TaB(111)"}, "interface": "Cd(0001) on TaB(111) (CrB structure)", "metal_structure": "hcp", "model": "A clean film on a clean face, at 0 K. It is strained to a common cell with at least six of its atoms to a layer, and never to a smaller one or a multiple of that, even where the two lattices match, so it usually meets the face at many different sites. The work of adhesion is the work to part them, or twice the metal's surface energy if that is less. The contact angle follows from it by the Young–Dupré equation.", "method": "r²SCAN+rVV10 with PAW at 450 eV, in the DFT code. The learned potential PET-MAD searched for the face's reconstruction and the film's placing, and DFT relaxed the lowest that it found, with the ceramic's lower half held and the film's outer layers rigid. There is no dipole correction. Each material's crystal and surface energy, and an insulator's band edges, were calculated once beforehand, and aren't among this design's timed runs.", "check_against_measurements": {"summary": "The work of adhesion was compared with published wetting, mostly read at second hand (Samsonov 1973, Passerone 2006 and 2007, and others). Nearly all is of liquid drops, whose works were divided by 0.78, the median ratio of the liquids' measured tensions to the calculated surface energies. On 18 pairs, changes were 1.21 J/m² off, against 1.36 for predicting none. All 18 were calculated to wet fully, though 13 were measured at over 90°, perhaps on oxidised faces. Each value is then twice the metal's surface energy, whatever the substrate. With one disputed pair, Cu on TiB₂, the method is no better than predicting no change. The height is unchecked. Those pairs are all on TiB₂, ZrB₂ and HfB₂, so the other borides are unchecked, as are films of Sb, Bi and compounds.", "properties": {"work of adhesion": {"bar": "missed, with an error in a change of 1.21 J/m² where at most 0.45 was allowed, and 55% of signs right where 80% were needed", "least_change_taken_as_resolved": "1.3 J/m²"}}}, "caution": "Some of these results are doubtful; see the notes after them.", "work_of_adhesion_J_per_m2": 0.92, "work_to_part_J_per_m2": 1.98, "work_to_part_before_sides_relax_J_per_m2": 2.46, "work_to_part_by_PET_MAD_J_per_m2": 1.87, "given_back_as_sides_relax_J_per_m2": {"film": 0.36, "ceramic": 0.12}, "contact_angle_degrees": 0, "metal_surface_energy_J_per_m2": 0.46, "ceramic_surface_energy_mean_of_both_faces_J_per_m2": 3.65, "first_layer_above_highest_ceramic_atom_angstrom": 2.29, "first_layer_to_nearest_ceramic_atom": {"Cd–B": {"least_angstrom": 2.39, "mean_angstrom": 2.81, "film_atoms": 8, "film_atoms_near_the_least": 5, "near_means_within_angstrom": 0.35}, "Cd–Ta": {"least_angstrom": 2.9, "mean_angstrom": 3.05, "film_atoms": 8, "film_atoms_near_the_least": 8, "near_means_within_angstrom": 0.35}}, "in_the_top_angstrom_of_a_cell_of_the_bare_face": "2 B and 2 Ta", "area_angstrom2": 61.0, "film_principal_strains": [0.0605, -0.0575], "angle_as_laid_between_film_shortest_in_plane_bond_and_face_shortest_repeat_degrees": 10.6, "k_mesh": [5, 3, 1], "crystals": ["TaB is indexed in Cmcm, with a = 3.272 Å, b = 8.666 Å, c = 3.150 Å, as DFT relaxed it. It started from the Crystallography Open Database's entry 2310099, which PET-MAD relaxed first."], "structure_relaxed_by_PET_MAD": {"cell_angstrom": [[-3.476, 4.393, 0.0], [-6.943, -8.785, 0.0], [0.0, 0.0, 29.086]], "elements": ["B", "B", "B", "Ta", "Ta", "Ta", "Ta", "Ta", "Ta", "B", "B", "B", "B", "B", "B", "Ta", "Ta", "Ta", "Ta", "Ta", "Ta", "B", "B", "B", "B", "B", "B", "Ta", "Ta", "Ta", "Ta", "Ta", "Ta", "B", "B", "B", "B", "B", "B", "Ta", "Ta", "Ta", "Ta", "Ta", "Ta", "B", "B", "B", "Cd", "Cd", "Cd", "Cd", "Cd", "Cd", "Cd", "Cd", "Cd", "Cd", "Cd", "Cd", "Cd", "Cd", "Cd", "Cd", "Cd", "Cd", "Cd", "Cd", "Cd", "Cd", "Cd", "Cd", "Cd", "Cd", "Cd", "Cd", "Cd", "Cd", "Cd", "Cd"], "positions_angstrom": [[-5.724, -4.854, 5.5], [-3.413, 3.931, 5.5], [-4.569, -0.462, 5.5], [-5.772, -2.515, 5.654], [-6.928, -6.908, 5.654], [-4.616, 1.878, 5.654], [-8.069, -4.24, 6.122], [-2.282, 0.153, 6.122], [-3.438, -4.24, 6.122], [-8.163, -1.862, 6.036], [-2.376, 2.531, 6.036], [-3.531, -1.862, 6.036], [-5.702, -7.149, 7.627], [-3.39, 1.636, 7.627], [-4.546, -2.756, 7.627], [-5.806, -4.769, 7.821], [-3.495, 4.016, 7.821], [-4.65, -0.377, 7.821], [-6.927, -2.131, 8.265], [-8.083, -6.524, 8.265], [-2.296, -2.131, 8.265], [-8.198, -4.145, 8.452], [-2.41, 0.248, 8.452], [-3.566, -4.145, 8.452], [-4.538, -5.032, 9.847], [-9.167, -5.033, 9.847], [-3.382, -0.641, 9.846], [-5.797, -7.049, 10.036], [-3.487, 1.735, 10.028], [-4.652, -2.657, 10.038], [-6.921, -4.409, 10.448], [-1.127, -0.018, 10.438], [-5.764, -0.02, 10.45], [-7.017, -2.029, 10.665], [-8.173, -6.423, 10.656], [-2.402, -2.029, 10.651], [-7.988, -2.916, 12.077], [-2.197, 1.474, 12.063], [-3.383, -2.916, 12.084], [-4.669, -4.951, 12.192], [-9.28, -4.951, 12.219], [-3.498, -0.539, 12.212], [-5.79, -2.279, 12.738], [-6.918, -6.702, 12.693], [-4.614, 2.104, 12.632], [-6.948, -4.327, 12.737], [-1.208, 0.072, 12.706], [-5.857, 0.096, 12.742], [-3.185, -2.305, 14.688], [-4.688, 0.039, 14.949], [-5.645, -2.964, 15.846], [-6.798, -6.033, 15.7], [-7.371, -8.996, 14.966], [-7.447, -0.784, 15.146], [-8.185, -3.491, 14.649], [-9.341, -6.971, 14.621], [-2.709, 0.034, 17.248], [-4.497, 2.189, 17.118], [-5.729, -0.55, 17.866], [-7.419, -3.385, 18.04], [-8.627, -6.121, 18.095], [-3.746, -2.538, 18.208], [-5.236, -5.241, 18.071], [-10.279, -3.853, 17.962], [-2.038, -1.151, 20.8], [-3.776, 1.045, 20.8], [-5.077, -1.7, 20.8], [-6.379, -4.446, 20.8], [-7.68, -7.191, 20.8], [-6.815, 0.496, 20.8], [-8.117, -2.249, 20.8], [-9.418, -4.995, 20.8], [-2.184, 0.496, 23.586], [-3.922, 2.692, 23.586], [-5.223, -0.053, 23.586], [-6.524, -2.798, 23.586], [-7.826, -5.544, 23.586], [-3.485, -2.25, 23.586], [-4.786, -4.995, 23.586], [-9.564, -3.348, 23.586]]}, "structure_relaxed_by_DFT": {"cell_angstrom": [[-3.476, 4.393, 0.0], [-6.943, -8.785, 0.0], [0.0, 0.0, 29.086]], "elements": ["B", "B", "B", "Ta", "Ta", "Ta", "Ta", "Ta", "Ta", "B", "B", "B", "B", "B", "B", "Ta", "Ta", "Ta", "Ta", "Ta", "Ta", "B", "B", "B", "B", "B", "B", "Ta", "Ta", "Ta", "Ta", "Ta", "Ta", "B", "B", "B", "B", "B", "B", "Ta", "Ta", "Ta", "Ta", "Ta", "Ta", "B", "B", "B", "Cd", "Cd", "Cd", "Cd", "Cd", "Cd", "Cd", "Cd", "Cd", "Cd", "Cd", "Cd", "Cd", "Cd", "Cd", "Cd", "Cd", "Cd", "Cd", "Cd", "Cd", "Cd", "Cd", "Cd", "Cd", "Cd", "Cd", "Cd", "Cd", "Cd", "Cd", "Cd"], "positions_angstrom": [[-5.724, -4.854, 5.5], [-3.413, 3.931, 5.5], [-4.569, -0.462, 5.5], [-5.772, -2.515, 5.654], [-6.928, -6.908, 5.654], [-4.616, 1.878, 5.654], [-8.069, -4.24, 6.122], [-2.282, 0.153, 6.122], [-3.438, -4.24, 6.122], [-8.163, -1.862, 6.036], [-2.376, 2.531, 6.036], [-3.531, -1.862, 6.036], [-5.702, -7.149, 7.627], [-3.39, 1.636, 7.627], [-4.546, -2.756, 7.627], [-5.806, -4.769, 7.821], [-3.495, 4.016, 7.821], [-4.65, -0.377, 7.821], [-6.927, -2.131, 8.265], [-8.083, -6.524, 8.265], [-2.296, -2.131, 8.265], [-8.198, -4.145, 8.452], [-2.41, 0.248, 8.452], [-3.566, -4.145, 8.452], [-4.545, -5.031, 9.838], [-9.172, -5.03, 9.844], [-3.386, -0.638, 9.841], [-5.817, -7.042, 10.034], [-3.507, 1.744, 10.026], [-4.668, -2.645, 10.034], [-6.928, -4.396, 10.445], [-1.135, -0.003, 10.437], [-5.777, -0.006, 10.455], [-7.037, -2.016, 10.663], [-8.191, -6.408, 10.659], [-2.416, -2.018, 10.648], [-8.001, -2.901, 12.078], [-2.22, 1.486, 12.071], [-3.408, -2.909, 12.101], [-4.679, -4.926, 12.176], [-9.296, -4.928, 12.197], [-3.509, -0.526, 12.188], [-5.806, -2.266, 12.736], [-6.94, -6.677, 12.706], [-4.634, 2.123, 12.629], [-6.962, -4.3, 12.725], [-1.244, 0.099, 12.707], [-5.89, 0.124, 12.755], [-3.228, -2.3, 14.666], [-4.675, 0.083, 14.922], [-5.674, -2.977, 15.808], [-6.804, -6.049, 15.716], [-7.396, -8.982, 14.941], [-7.47, -0.781, 15.104], [-8.21, -3.518, 14.637], [-9.346, -6.95, 14.59], [-2.748, 0.04, 17.33], [-4.529, 2.194, 17.045], [-5.747, -0.56, 17.848], [-7.462, -3.41, 17.983], [-8.666, -6.135, 18.108], [-3.755, -2.54, 18.18], [-5.228, -5.223, 18.058], [-10.32, -3.87, 17.946], [-2.031, -1.139, 20.709], [-3.769, 1.058, 20.709], [-5.071, -1.688, 20.709], [-6.372, -4.433, 20.709], [-7.673, -7.179, 20.709], [-6.809, 0.508, 20.709], [-8.11, -2.237, 20.709], [-9.411, -4.982, 20.709], [-2.177, 0.508, 23.495], [-3.915, 2.705, 23.495], [-5.216, -0.041, 23.495], [-6.518, -2.786, 23.495], [-7.819, -5.531, 23.495], [-3.478, -2.237, 23.495], [-4.78, -4.982, 23.495], [-9.557, -3.335, 23.495]]}, "work_of_adhesion_is_capped": "The calculated work to part is larger than the metal's own work of cohesion, so the work of adhesion is the latter. The work to part is the interface's, and a margin of under about 0.1 J/m² doesn't settle which would break first.", "notes_on_the_results": {"warnings": ["The first layer's atoms have moved sideways against one another by 0.6 Å in rms, so that layer has turned or rearranged under the rest of the film, and the results are for that structure. In PET-MAD this placing takes 1.87 J/m² to part, against a median of 1.84 for all 16."]}, "run_times": ["search of a film's placings with PET-MAD (80 atoms): 62 s on 16 vCPUs (AMD EPYC).", "r²SCAN+rVV10 relaxation of a slab, 5 runs (32 to 80 atoms): 89 to 336 s each on 16 vCPUs (AMD EPYC, Intel Xeon)."]}